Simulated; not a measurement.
{"formula": "NiPd6Pt2", "space_group": "C2/m", "property": "band gap", "method": {"name": "HSE06, without phonons or spin–orbit coupling", "program": "dft", "known_error": "In our tests HSE06 closed several narrow gaps, of up to 0.3 eV, and an optical one of 0.75 eV. A zero can also be false where the real crystal has a lower symmetry."}, "notes": ["The remaining notes are on the crystal's structure and ground state.", "r²SCAN can give a metal moments that are too large, or that the real one lacks, and can choose the wrong order."], "structure": {"cell": {"a": 8.639, "b": 3.898, "c": 8.242, "beta": 108.14}, "sites": [["Ni", "2a", 0, 0, 0], ["Pd", "4i", 0.0039, 0, 0.6725], ["Pd", "4i", 0.3273, 0, 0.1072], ["Pd", "4i", 0.3413, 0, 0.7858], ["Pt", "4i", 0.333, 0, 0.4459]], "relaxed_in": "r²SCAN", "starting_structure": "a calculated one from the Alexandria database"}, "values": {"band_gap_eV": 0.0}, "ground_state": {"method": "r²SCAN", "program": "dft", "energy_above_hull_meV_per_atom": 40, "band_gap_eV": 0.0, "band_gap_with_spin_orbit_eV": 0.0, "magnetic_order": "ferromagnetic"}, "notes_on_the_results": {"notes": ["Neither spin has a gap at the Fermi level in HSE06."]}, "run_times": {"this_property": ["HSE06 single point with band energies (9 atoms, 144 k-points, bands at 14 k-points, spin-polarised): 90 s on 16 vCPUs (AMD EPYC).", "HSE06 single point (9 atoms, 144 k-points, spin-polarised): 62 s on 16 vCPUs (AMD EPYC).", "Together these used 41 vCPU-minutes."]}}